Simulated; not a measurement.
{"formula": "Sr2Au6ZnGe", "space_group": "C2/m", "property": "Mössbauer parameters", "of": {"nucleus": "197Au"}, "method": {"name": "r²SCAN", "program": "dft", "known_error": "Those of linear gold(I) were 11 to 38% too small, and those of square-planar gold(III) up to 1.9 mm/s off, most of all where the measured one is near zero."}, "notes": ["Spin–orbit coupling is left out, which can move the gradients at and beside Au. In our tests it moved some heavy elements' by next to nothing, and Bi's in Bi₂Se₃ by over half.", "The line was fitted to shifts from −1.47 to +2.45 mm/s, so one outside that range may be further off."], "values": {"sites": {"Au1": {"isomer_shift_mm_per_s": null, "quadrupole_splitting_mm_per_s": -2.36, "Vzz_1e21_V_per_m2": -22.2, "asymmetry": 0.14, "Vzz_axis": "at 32° to its shortest bond (to Zn)"}, "Au2": {"isomer_shift_mm_per_s": null, "quadrupole_splitting_mm_per_s": -2.1, "Vzz_1e21_V_per_m2": -19.7, "asymmetry": 0.23, "Vzz_axis": "at 33° to its shortest bond (to Zn)"}}}, "structure": {"cell": {"a": 12.706, "b": 5.613, "c": 8.734, "beta": 132.22}, "sites": [["Sr", "4i", 0.2503, 0, 0.7921], ["Au", "4i", 0.247, 0, 0.3819], ["Au", "8j", -0.0022, 0.2495, 0.7496], ["Zn", "2a", 0, 0, 0], ["Ge", "2d", 0, 0.5, 0.5]], "relaxed_in": "r²SCAN", "starting_structure": "a calculated one from the Alexandria database"}, "ground_state": {"method": "r²SCAN", "program": "dft", "energy_above_hull_meV_per_atom": 96, "magnetic_order": "none"}, "notes_on_the_results": {"notes": ["The parameters are for atoms at rest. Velocities are for the γ ray of 77.3 keV. The splitting has the sign of eQVzz, for the ground level's tabulated quadrupole moment Q of +547 mb (Stone, IAEA, INDC(NDS)-0833, 2021). A site's number counts its element's sites in the structure's order.", "At Au1 the isomer shift comes out as +4.04 mm/s.", "At Au2 the isomer shift comes out as +3.47 mm/s.", "By Löwdin's projections in the DFT code, Au1's d orbitals hold 9.73 electrons, and dxy + dx²−y² − (dxz + dyz)/2 − dz² is +0.06, with z along the axis of Vzz; Au2's d orbitals hold 9.70 electrons, and dxy + dx²−y² − (dxz + dyz)/2 − dz² is +0.06, with z along the axis of Vzz. These counts move charge from anions to cations, so they compare only between sites with like neighbours, and to about 0.03 electron. A positive imbalance makes Vzz more positive, but uneven p orbitals, which aren't counted, often outweigh it.", "The isomer shift is against a source in Pt, from the density at the nucleus by a straight line that is fitted to the measured shifts of 12 sites. It misses those by nearly a fifth of their range, so the shift isn't given as a value."]}, "run_times": {"this_property": ["r²SCAN single point with electric field gradients (10 atoms, 2,025 k-points): 1.8 min on 16 vCPUs (Intel Xeon).", "r²SCAN single point with electric field gradients on a coarser k-mesh as a check (10 atoms, 864 k-points): 1.9 min on 4 vCPUs (Intel Xeon).", "r²SCAN single point (10 atoms, 384 k-points): 11 s on 16 vCPUs (AMD EPYC).", "Together these used 39 vCPU-minutes."]}}